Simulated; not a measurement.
{"formula": "La3NiPd2", "space_group": "P2_1/m", "property": "electric field gradients and quadrupole couplings", "method": {"name": "r²SCAN", "program": "our DFT code", "known_error": "In our tests on 74 crystals, 83 quadrupole couplings of various elements lay typically 10% from the measured ones, and within 25% four times in five, though small ones can be far off."}, "notes": ["The gradients are for atoms at rest. Vzz is the tensor's principal value of largest size. A coupling is the size of eQVzz/h, for the isotope's tabulated quadrupole moment Q (Stone, IAEA, INDC(NDS)-0833, 2021). A site's number counts its element's sites in the structure's order.", "The gradient at Ni is less sure than the known error says. In our repeats of gradients over 0.3 × 10²¹ V/m² that passed our other checks, our DFT code's and VASP's sizes differed by over a quarter at 17 of 48 sites of Ni and 12 of 44 of Ir, against 4% of all others."], "caution": "Some of these results are doubtful; see the notes after them.", "values": {"sites": {"La1": {"Vzz_1e21_V_per_m2": 8.26, "asymmetry": 0.23, "Vzz_axis": "at 85° to its shortest bond (to Ni)", "isotope": "139La", "quadrupole_coupling_size_MHz": 41.1, "highest_NQR_line_MHz": 8.77}, "La2": {"Vzz_1e21_V_per_m2": 3.14, "asymmetry": 0.43, "Vzz_axis": "towards a neighbouring Ni", "isotope": "139La", "quadrupole_coupling_size_MHz": 15.6, "highest_NQR_line_MHz": 3.29}, "La3": {"Vzz_1e21_V_per_m2": 7.48, "asymmetry": 0.4, "Vzz_axis": "at 14° to its shortest bond (to Pd)", "isotope": "139La", "quadrupole_coupling_size_MHz": 37.2, "highest_NQR_line_MHz": 7.85}, "Ni": {"Vzz_1e21_V_per_m2": 2.6, "asymmetry": 0.02, "isotope": "61Ni", "quadrupole_coupling_size_MHz": 10.2, "highest_NQR_line_MHz": 5.1}, "Pd1": {"Vzz_1e21_V_per_m2": -6.4, "asymmetry": 0.88, "isotope": "105Pd", "quadrupole_coupling_size_MHz": 102, "highest_NQR_line_MHz": 27.5}, "Pd2": {"Vzz_1e21_V_per_m2": 5.34, "asymmetry": 0.35, "isotope": "105Pd", "quadrupole_coupling_size_MHz": 85.2, "highest_NQR_line_MHz": 25.0}}}, "structure": {"cell": {"a": 5.83, "b": 4.54, "c": 11.262, "beta": 96.65}, "sites": [["La", "2e", 0.1021, 0.25, 0.2825], ["La", "2e", 0.2453, 0.25, 0.961], ["La", "2e", 0.3851, 0.25, 0.6256], ["Ni", "2e", 0.7267, 0.25, 0.8629], ["Pd", "2e", 0.5796, 0.25, 0.1909], ["Pd", "2e", 0.8547, 0.25, 0.5307]], "relaxed_in": "r²SCAN", "starting_structure": "a guess, made by putting other elements into another crystal's structure, and relaxing or resizing it with learned potentials"}, "ground_state": {"method": "r²SCAN", "program": "our DFT code", "energy_above_hull_meV_per_atom": 18, "magnetic_order": "none"}, "notes_on_the_results": {"notes": ["The gradient at Pd1 and Pd2 is what is left of large parts that cancel. In our repeats of gradients over 0.3 × 10²¹ V/m² that passed our other checks, our DFT code's and VASP's sizes differed by over a quarter at 3 of 36 sites of Pd and 12 of 55 of Pt.", "At Ni, Pd1 and Pd2, a coarser mesh of k-points may change the gradient by up to a quarter, or by 0.04 × 10²¹ V/m² where it is small.", "Where the asymmetry is near 1, Vzz's sign and axis say little."]}, "run_times": {"this_property": ["Our DFT code, r²SCAN single point with electric field gradients, 2 runs (12 atoms): 23 s (288 k-points) and 40 s (672 k-points) on 16 vCPUs (AMD EPYC)."]}}